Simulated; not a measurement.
{"formula": "Mg3BN3", "space_group": "P6_3/mmc", "property": "point defect", "of": {"defect": "Gd on Mg's site", "site": ["Mg", "2b", 0, 0, 0.25]}, "method": {"name": "HSE06 supercell at one k-point, with the atoms held where r²SCAN left them after a search in PBEsol, and corrected for its size, with the 4f electrons of Gd held in the core, as many as Gd³⁺ has", "program": "VASP 6.6.1, with our DFT code for the band gap and the permittivities, and pydefect 0.10.1 for the correction", "known_error": "This sort of defect wasn't checked systematically, but donors' levels deeper than 0.1 eV were 0.3 eV from measured ones on average, and anion vacancies' 0.5 eV; any level at which the 4f shell of Gd gains or loses an electron is missing, and so is any charge that needs one."}, "notes": ["Charges from +1 to −1 were calculated, in a supercell of 126 atoms whose images lie 10.6 Å apart. There, at one mean-value k-point, away from Γ, VASP relaxed nine defect structures with PBEsol, and then, with r²SCAN, the best at each charge that the defect held. A relaxation stops, often at its first step in the second functional, once it is predicted to gain under 4 meV more in the first or 8 meV in the second, and that gain is counted. One that runs out of steps may have up to 50 meV left. The size correction (after Kumagai and Oba) uses a static permittivity of 6.3 to 13.6 by axis. Of two sites it is on the one that is lowest at a charge of +1, by 0.11 eV in PBEsol. Its other charges were started only there, and on another site its levels may differ.", "Only the nearest neighbours are listed, so longer bonds may be left out.", "The remaining notes are on the crystal's structure and ground state.", "The gap in r²SCAN is typically 20 to 30% too narrow, by our tests."], "caution": "Some of these results are doubtful; see the notes after them.", "values": {"host_band_gap_eV": 2.53, "stable_charges": [1, 0], "transition_levels": [{"charges": "+1/0", "above_valence_band_eV": 2.46, "below_conduction_band_eV": 0.07, "kind": "shallow donor"}]}, "structure": {"cell": {"a": 3.535, "c": 16.006}, "sites": [["Mg", "2b", 0, 0, 0.25], ["Mg", "4f", "1/3", "2/3", 0.1227], ["B", "2a", 0, 0, 0], ["N", "2c", "1/3", "2/3", 0.25], ["N", "4e", 0, 0, 0.0837]], "relaxed_in": "r²SCAN", "starting_structure": "a measured one from the Crystallography Open Database"}, "ground_state": {"method": "r²SCAN", "program": "our DFT code", "energy_above_hull_meV_per_atom": 16, "magnetic_order": "none"}, "notes_on_the_results": {"notes": ["VASP then ran HSE06 on two of the defect's structures and on the perfect cell, with the atoms held. Those are the states that were stable in r²SCAN or might become so, and the hybrid hasn't tested any other charge. The valence-band top is the perfect cell's highest level, moved by r²SCAN's step from its k-point to the true top, and the gap of 2.5 eV is HSE06's by our DFT code.", "As the Fermi level rises through the gap, the defect's charge goes from +1 to 0. (+1/0) is shallow: no deeper state of its electron was found, and a hydrogen-like model with a calculated band mass of 0.35 free-electron masses binds it by roughly 0.071 eV. No negative state was found to be stable in the gap.", "Counting from the valence-band top, the study from r²SCAN's energies, in the same gap, has (+1/0) shallow, about 0.071 eV from the conduction-band bottom by a hydrogen-like model.", "At a charge of +1, it has 5 N at 2.20 to 2.52 Å, where Mg had 5 N at 2.04 to 2.66 Å.", "In HSE06 some of the charge is in a band at a charge of 0, so that state is left out.", "The 4f electrons of Gd are held in the core, so any band edge, level or trapping that they would bring is left out. At a charge of −1 the extra electrons spread widely from each of the search's usual starting structures that settled in PBEsol, whose conduction band lies too low. So three distorted starting structures were relaxed again at a k-point where that band lies 0.78 eV higher. The lowest structure that kept those electrons localised was relaxed in r²SCAN at the usual k-point, and kept them there too.", "These further numbers aren't settled. A state at a charge of 0 isn't counted, since some of the charge is in a band. If it is counted, then by HSE06's own states, at +1 and 0, (+1/0) lies 0.20 eV inside the conduction band. The energy of so spread an electron depends on the cell. At its one k-point, the perfect crystal's lowest empty level lies 0.66 eV above the conduction-band bottom, and the electron gains up to 0.08 eV by exchange with itself.", "A shallow level's depth isn't the hybrid's own, since the model takes its mass and permittivity from the study in r²SCAN. HSE06 often makes so wide a gap too narrow, by a few tenths of an eV or, in the widest, by over 2 eV, so levels may lie further from one edge or both than is given, and one just inside the true gap may be missed.", "The remaining notes are on the crystal's structure and ground state.", "Only estimates put some other structures of this formula higher, so one may still be lower. They rest partly on a stored DFT result in our DFT code's r²SCAN+rVV10, shifted by a fit to the scale of our DFT code's r²SCAN, and partly on a structure that a learned potential relaxed, and DFT didn't."]}, "run_times": {"this_property": ["Our DFT code, r²SCAN single point (14 atoms, 98 k-points): 6 s on 4 vCPUs (AMD EPYC).", "Our DFT code, HSE06 single point (14 atoms, 98 k-points): 17 s on 16 vCPUs (AMD EPYC).", "Our DFT code, r²SCAN single point with band energies (14 atoms, 128 k-points, bands at 4 k-points): 8 s on 4 vCPUs (AMD EPYC).", "Our DFT code, r²SCAN DFPT Γ-point phonons, permittivity and Born charges with their ground state (14 atoms, 128 k-points, further k-points of its own for the field's response): 18 s on 16 vCPUs (AMD EPYC).", "pydefect, finite-size charge corrections, 10 runs: 2 to 4 s each on 4 vCPUs (AMD EPYC), summing to 32 s.", "Its runs, timed or not, include those on the perfect crystal, and the semilocal search for the defect's structures."]}}